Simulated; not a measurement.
{"formula": "RbF", "space_group": "Fm-3m", "property": "the elastic constants, and the bulk, shear and Young's moduli, in HSE06+D3", "method": {"name": "small strains in HSE06, starting from the crystal as relaxed in HSE06+D3", "program": "dft", "run_in": "HSE06+D3", "as_run": ["The DFT code strained the relaxed crystal in HSE06+D3. Its stresses are corrected for a coarse k-mesh by runs of r²SCAN+rVV10."], "in_general": "The crystal is relaxed in HSE06, with D3 dispersion if its ground state is in HSE06+D3 or has layers, chains or molecules, and strained slightly along each independent direction, in its magnetic order. Each cell's atoms are relaxed on a coarse k-mesh, and r²SCAN's change of stress on a fine one corrects for that, except in magnetic, correlated or nearly gapless insulators. The moduli are Hill's means at 0 K. The DFT code relaxes the crystal and each strained cell's atoms, and gives the stresses. Our own scripts combine them and fit the constants."}, "notes": ["The DFT code strained the relaxed crystal in HSE06+D3. Its stresses are corrected for a coarse k-mesh by runs of r²SCAN+rVV10."], "structure": {"cell": {"a": 5.575}, "sites": [["Rb", "4a", 0, 0, 0], ["F", "4b", 0.5, 0.5, 0.5]], "relaxed_in": "HSE06+D3", "starting_structure": "a measured one from the Crystallography Open Database"}, "values": {"bulk_modulus_in_HSE06+D3_in_GPa": 32, "shear_modulus_in_HSE06+D3_in_GPa": 15, "Young's_modulus_in_HSE06+D3_in_GPa": 39}, "notes_on_the_results": {"notes": ["Elastic constants in GPa (atoms relaxed under strains of about 1%): C₁₁ = 70.6, C₁₂ = 12.9, C₄₄ = 9.6.", "A polycrystal, by Hill's mean: bulk modulus 32.2 GPa, shear modulus 15.2 GPa, Young's modulus 39.4 GPa, Poisson's ratio 0.30.", "Held at the hybrid's lattice and not its own, and with its atoms relaxed, r²SCAN+rVV10 gives a bulk modulus of 34.2 GPa and a shear modulus of 14.7 GPa."]}, "run_times": {"this_calculation": ["r²SCAN+rVV10 relaxation in a fixed cell for the elastic constants, 3 runs (2 atoms, 432 k-points, 1 step): 2 to 3 s each on 4 vCPUs (Intel Xeon), summing to 8 s.", "HSE06+D3 relaxation in a fixed cell for the elastic constants, 2 runs (2 atoms, 4×4×4 k-mesh, 1 step): 2 to 8 s each on 16 vCPUs (Intel Xeon).", "r²SCAN+rVV10 single point for the elastic constants, 4 runs (2 atoms): from 1 s (4×4×4 k-mesh) to 3 s (432 k-points) on 4 vCPUs (Intel Xeon), summing to 8 s.", "Together these used 3.7 vCPU-minutes."]}}